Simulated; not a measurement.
{"formula": "CsPdPS4", "space_group": "I4/mcm", "property": "relaxed structure and formation energy", "method": {"name": "r²SCAN+rVV10", "program": "dft"}, "notes": ["A learned potential took the relaxation's first steps, and DFT finished it. No distortion of lower symmetry was looked for, except any that an order of spins or orbitals brings, so the crystal may be unstable against one.", "The hull is built from a list of measured and predicted phases of these elements, in the same method. Most of those were relaxed by a learned potential and then loosely by DFT, which in a few left the potential's cell as it was.", "In our tests the cohesive energies of 22 transition metals missed by 0.4 eV per atom on average, and a compound carries its elements' errors in proportion.", "Our list of phases has no other structure of this formula, so none was compared.", "The gap in r²SCAN+rVV10 is typically 20 to 30% too narrow, by our tests."], "structure": {"cell": {"a": 8.481, "c": 12.308}, "sites": [["Cs", "4a", 0, 0, 0.25], ["Pd", "4d", 0, 0.5, 0], ["P", "4b", 0, 0.5, 0.25], ["S", "16l", 0.1297, 0.6297, 0.1415]], "relaxed_in": "r²SCAN+rVV10", "before_relaxation": {"source": "a calculated one, made by putting other elements into a structure from the Materials Project or the Crystallography Open Database and relaxing it with the learned potential PET-OMat", "space_group": "I4/mcm", "cell": {"a": 8.867, "c": 12.419}, "sites": [["Cs", "4a", 0, 0, 0.25], ["Pd", "4d", 0, 0.5, 0], ["P", "4b", 0, 0.5, 0.25], ["S", "16l", 0.1241, 0.6241, 0.1419]]}}, "values": {"formation_energy_eV_per_atom": -0.738, "energy_above_hull_meV_per_atom": 5, "cohesive_energy_eV_per_atom": 3.75, "band_gap_eV": 1.7, "gap_is_direct": false, "least_direct_gap_eV": 1.79, "density_g_per_cm3": 2.99, "volume_Å3_per_atom": 31.62, "magnetic_order": "none", "dimensions_of_bonding": 3, "is_polar": false, "nearest_neighbours_Å": {"P–S": 2.05, "Pd–S": 2.33, "Cs–S": 3.59}, "neighbours": {"Cs": "8 S at 3.59 Å", "Pd": "4 S at 2.33 Å [PdS₄ square, angles 84 to 96°]", "P": "4 S at 2.05 Å", "S": "1 P at 2.05 Å, 1 Pd at 2.33 Å (P–S–Pd 89°) and 2 Cs at 3.59 Å"}, "lowest_mixture_of_other_formulas": [{"formula": "Cs2PdP2S6", "space_group": "Pnma", "share_of_atoms": 0.786, "formation_energy_eV_per_atom": -0.852, "structure_is_by_analogy": true}, {"formula": "PdS2", "space_group": "Pbca", "share_of_atoms": 0.214, "formation_energy_eV_per_atom": -0.343, "structure_is_from": "the Materials Project"}], "energy_above_that_mixture_meV_per_atom": 5}, "notes_on_the_results": {"notes": ["Through its 4 S, Pd shares edges with 2 P. Through its 4 S, P shares edges with 2 Pd. That count leaves out Cs.", "The formation energy is relative to bcc Cs, fcc Pd (ferromagnetic in r²SCAN+rVV10, unlike the real metal; the moments lower that metal by about 10 meV per Pd atom), black P (measured enthalpies usually start from red P or else from white P, which lies higher) and orthorhombic S₈.", "The relaxed crystal is itself among the listed phases, one from OQMD.", "No moments survive from a start with parallel spins.", "The band gap is indirect, from Γ to the zone-boundary point k = (0.5, 0.5, 0). The least direct gap lies at the zone-boundary point k = (0.5, 0.5, 0). Here k is in the reciprocal axes of the conventional cell."], "on_the_method": {"known_error": "On compounds with a large volume per atom in our tests, it missed measured formation enthalpies by 0.06 eV per atom and volumes by 1.7% on average. Its competing phases and elements may have used any of our builds. Put on one zero, their energies agreed within 0.13 meV per atom in nine of ten, but about one magnetic run in fifty ended in another state."}}, "run_times": {"relaxation_and_ground_state": ["The learned potential PET-MAD, first guess at the structure, which DFT may not use (14 atoms): 11 s on 4 vCPUs (AMD EPYC).", "r²SCAN+rVV10 single point, 2 runs (14 atoms): 10 s (3×3×3 k-mesh, spin-polarised) and 14 s (5×5×5 k-mesh) on 4 vCPUs (Intel Xeon).", "r²SCAN+rVV10 relaxation (14 atoms, 3×3×3 k-mesh, 6 steps): 20 s on 4 vCPUs (Intel Xeon).", "r²SCAN+rVV10 single point with band energies, 2 runs (14 atoms, 3×3×3 k-mesh): 8 s (bands at 37 k-points) and 9 s (bands at 25 k-points) on 16 vCPUs (Intel Xeon).", "Together these used 8.2 vCPU-minutes."]}}